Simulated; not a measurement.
{"formula": "Sr3ZnON2", "space_group": "P4/mmm", "property": "band gap under pressure", "method": {"name": "r²SCAN, from cells of slightly less and more volume with the shape and atoms relaxed, at 0 K", "program": "dft", "known_error": "In our tests of r²SCAN on nine mostly stiff crystals without moments, the gap's dE/d ln V was on average 1.0 eV from the measured one and its dE/dP 7 meV per GPa, though a soft crystal's error per GPa can be many times that."}, "notes": ["The remaining notes are on the crystal's structure and ground state.", "The gap in r²SCAN is typically 20 to 30% too narrow, by our tests."], "caution": "Some of these results are doubtful; see the notes after them.", "structure": {"cell": {"a": 3.802, "c": 8.908}, "sites": [["Sr", "1a", 0, 0, 0], ["Sr", "2h", 0.5, 0.5, 0.2751], ["Zn", "1b", 0, 0, 0.5], ["O", "1c", 0.5, 0.5, 0], ["N", "2g", 0, 0, 0.2952]], "relaxed_in": "r²SCAN", "starting_structure": "a calculated one, made by putting other elements into a structure from the Materials Project or the Crystallography Open Database and relaxing it with the learned potential PET-OMat"}, "values": {"gap_slope_with_pressure_meV_per_GPa": null, "gap_slope_with_log_volume_eV": null, "least_direct_gap_slope_with_log_volume_eV": -2.22, "hydrostatic_bulk_modulus_GPa": 77.3}, "ground_state": {"method": "r²SCAN", "program": "dft", "energy_above_hull_meV_per_atom": 10, "band_gap_eV": 1.25, "magnetic_order": "none"}, "notes_on_the_results": {"notes": ["With 2% less and more volume (steps of 0.02 in ln V), and the shape and atoms relaxed, the pressure changes by +1.62 and −1.48 GPa, which is a bulk modulus of 77.3 GPa. Each 1% of volume changes a by 0.38% and c by 0.23%.", "The r²SCAN gap changes by −42 meV when squeezed and by −2 meV when stretched. Those make no single slope, as the bottom of the conduction bands moves to another k-point when stretched. The squeezed side alone gives a dE/d ln V of 2.11 eV and the stretched side −0.10, and neither counts as a result.", "The least direct gap changes by +43 meV when squeezed and by −46 meV when stretched, so its dE/d ln V is −2.22 eV and its dE/dP is 28.7 meV per GPa."]}, "run_times": {"this_property": ["r²SCAN relaxation in a fixed cell, 5 runs (7 atoms, 294 k-points): from 10 s (1 step) to 18 s (4 steps) on 4 vCPUs (AMD EPYC), summing to 71 s.", "r²SCAN single point with band energies, 3 runs (7 atoms, 72 k-points): from 7 s (bands at 27 k-points) to 7 s (bands at 25 k-points) on 4 vCPUs (AMD EPYC), summing to 21 s.", "Together these used 6.1 vCPU-minutes."]}}